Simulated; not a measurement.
{"property": "adsorption energy", "adsorbate": "Zr(NMe2)4", "adsorbate_name": "tetrakis(dimethylamido)zirconium", "adsorbate_formula": "C8H24N4Zr", "surface": "bare amorphous InGaZnO₄", "series": ["Adsorption of compounds of Zr on bare amorphous InGaZnO₄, changing the ligands", "Adsorption of the compounds M(NMe2)4 on bare amorphous InGaZnO₄, changing the central atom M"], "definition": "The energy of the slab with one adsorbate, less those of the relaxed clean slab and the free adsorbate, so that a negative one means binding. It has no zero-point, thermal or spin–orbit term.", "method": "Plane-wave PAW DFT, with a dipole correction and Gaussian smearing of 0.01 eV, extrapolated to none. r²SCAN+rVV10 relaxed the slabs at a cutoff of 570 eV with the Γ point. rev-vdW-DF2, RPBE-D3, HSE06-D3 and ωB97M-V are self-consistent single points on those structures, at 510 eV (570 for ωB97M-V). D3 is the dftd3 library's, with zero damping for RPBE and Becke–Johnson damping for HSE06. The free adsorbate is in a box, at Γ, relaxed from a conformer that the learned potential OrbMol chose. The DFT code's cutoffs are the middle of a smooth edge, and its single points have its search for lower electronic states. The slab's runs have no spin, and that with the adsorbate was tested for a magnetic state.", "slab": "The slab was cut from a glass that the learned potential PET-MAD-S 1.6 quenched from the melt, and that r²SCAN+rVV10 relaxed to zero stress. Its lower part is held, and carries three split water molecules. That potential placed the water, and annealed the slab, and r²SCAN+rVV10 then chose among several forms. Its cell has 51 O, 12 Zn, 12 In, 12 Ga and 6 H, and one adsorbate on one side, which is 0.86 per nm².", "search": "The learned potential PET-MAD with D3 and another learned potential proposed poses from 240 starts and 48 further moves. DFT took a few steps in 10 trials, and went on to relax 2. The search was for the whole molecule, and didn't look for its reactions, whose products may lie much lower. Starts were put in contact, so a barrier may lie between the gas and a structure here.", "known_errors": "Against 25 measured energies of small molecules on bare MgO, TiO₂ and ZnO, r²SCAN+rVV10 passed our check. It missed them by 0.12 eV on average (20% of their mean), always binding too strongly, and changes between like cases by 0.08 eV (23%). The other methods' errors in the energies were 9% in rev-vdW-DF2, 17% in RPBE-D3, 24% in HSE06-D3 and 19% in ωB97M-V. None of those adsorbates had Zr, so this case counts as unchecked. In 76 adsorptions of molecules on silicon and, less often, its oxide and nitride, mostly weak ones, the mean differences from our values corrected to CCSD(T) were 8% (0.05 eV) for r²SCAN+rVV10, 10% for rev-vdW-DF2, 12% for ωB97M-V, 15% for RPBE-D3 and 17% for HSE06-D3. In 70 random cases, two searches that were at least as thorough as this one differed by over 0.05 eV in five (by up to 1.2 eV, or about 50%), and in a sixth only one of them found a minimum with the molecule whole. So a lower structure is missed in a few per cent or more. In 25 cases, 1.3 to 2 times the area moved the energy by 0.02 eV on average (1%), and 0.19 at most. In 27 cases on nine crystalline faces, a slab half as thick again moved it by 0.01 eV on average (1%) and 0.08 at most, but on rutile TiO₂(110) the thickness moved it by up to 0.3 eV (12%). ", "notes": ["This is one patch of 1.2 nm² of one glass, whose sites differ from each other and from other patches'."], "doubts": ["Some of these results are doubtful; see the notes after them."], "adsorption_energy_eV": {"r²SCAN+rVV10": -4.43, "rev-vdW-DF2": -3.59, "RPBE-D3": -3.42, "HSE06-D3": -4.26, "ωB97M-V": -4.64}, "agreement": "The 5 functionals agree on the sign. They span 1.22 eV, or 28% of r²SCAN+rVV10's value.", "in_r²SCAN+rVV10": {"geometry": {"about": "A bond here is a distance within 0.4 Å of the sum of two covalent radii, or 0.3 Å with H.", "binding": "Its Zr is bonded to 2 O of the surface; 1 of its N is bonded to 1 In of the surface; 1 of its N is bonded to 1 Ga of the surface; 1 of its N is bonded to 1 Zn of the surface.", "bonds_to_the_surface": {"adsorbate Zr (which had bonds to 4 N) to surface O (which had bonds to 1 Ga and 1 In)": {"ang": [2.04], "bond_index_ICOBI": [0.73]}, "adsorbate Zr (which had bonds to 4 N) to surface O (which had bonds to 1 Ga, 1 In and 1 Zn)": {"ang": [2.29], "bond_index_ICOBI": [0.37]}, "adsorbate N (which had bonds to 2 C and 1 Zr) to surface In (which had bonds to 4 O)": {"ang": [2.2], "bond_index_ICOBI": [0.49]}, "adsorbate N (which had bonds to 2 C and 1 Zr) to surface Ga (which had bonds to 4 O)": {"ang": [2.04], "bond_index_ICOBI": [0.51]}, "adsorbate N (which had bonds to 2 C and 1 Zr) to surface Zn (which had bonds to 3 O)": {"ang": [2.05], "bond_index_ICOBI": [0.27]}}, "height_of_its_lowest_N_over_the_outermost_O_ang": 0.26, "its_most_changed_bonds_free_and_adsorbed_ang": {"Zr–N": [[2.058, 2.446], [2.059, 2.318], [2.058, 2.291], [2.058, 2.061]], "C–N": [[1.448, 1.485], [1.443, 1.477], [1.443, 1.477], [1.443, 1.463]], "C–H": [[1.097, 1.086], [1.097, 1.09], [1.098, 1.092], [1.101, 1.095]]}, "largest_move_in_the_slab_but_for_H_ang": {"O": 0.57}, "shortest_distance_to_its_periodic_images_ang": 3.3}, "parts_of_the_energy_eV": {"straining_the_slab": 1.84, "straining_the_adsorbate": 3.42, "between_its_periodic_images_without_the_slab": -0.04, "joining_the_two_in_those_shapes": -9.65}, "rVV10's_term_within_the_whole_eV": -1.1, "bader_charges_e": {"net_on_the_adsorbate's_atoms": 0.29, "at_its_closest_bonds_before_and_after": {"surface O (which had bonds to 1 Ga and 1 In)": [-1.18, -1.3], "adsorbate Zr (which had bonds to 4 N)": [2.36, 2.55], "surface O (which had bonds to 1 Ga, 1 In and 1 Zn)": [-1.27, -1.34], "surface In (which had bonds to 4 O)": [1.84, 1.85]}}, "dipole_of_the_free_adsorbate_debye": 0.03, "shift_of_the_vacuum_level_on_adsorption_eV": -1.56, "other_relaxed_structures": [{"binding": "Its Zr is bonded to 1 O of the surface; 1 of its N is bonded to 1 Ga of the surface; 1 of its N is bonded to 1 Zn of the surface. Within the slab 1 Ga–O bond opened.", "closest_bonds": ["adsorbate Zr (which had bonds to 4 N) to surface O (which had bonds to 2 Ga), 1.95 Å", "adsorbate N (which had bonds to 2 C and 1 Zr) to surface Ga (which had bonds to 4 O), 1.89 Å"], "energy_from_the_same_zero_eV": -4.24}], "structure": {"about": "In Å, from the slab's nearest atom, with z along the outward normal.", "cell_ang": [[10.829, 0.0, 0.0], [0.318, 10.751, 0.0], [0.0, 0.0, 35.0]], "adsorbate": ["Zr -0.98 -1.65 0.71", "C 2.25 -3.22 1.09", "N 1.42 -2.01 1.02", "C 1.87 -1.14 2.13", "H 3.32 -2.95 1.11", "H 2.05 -3.81 1.99", "H 2.11 -3.87 0.22", "H 1.66 -1.61 3.10", "H 1.37 -0.18 2.09", "H 2.96 -0.97 2.06", "C -4.12 -1.29 0.62", "N -2.93 -0.48 0.26", "C -3.12 0.83 0.89", "H -5.05 -0.75 0.37", "H -4.14 -2.22 0.05", "H -4.13 -1.50 1.70", "H -2.21 1.42 0.85", "H -3.38 0.71 1.95", "H -3.94 1.39 0.42", "C -0.47 -4.93 1.03", "N -1.46 -3.89 0.73", "C -2.66 -4.22 1.53", "H 0.42 -4.82 0.41", "H -0.91 -5.93 0.89", "H -0.13 -4.87 2.08", "H -3.41 -3.44 1.47", "H -3.11 -5.16 1.18", "H -2.40 -4.35 2.59", "C -1.10 0.11 3.34", "N -1.13 -1.20 2.72", "C -1.08 -2.23 3.73", "H -1.00 0.90 2.59", "H -2.01 0.31 3.93", "H -0.25 0.19 4.02", "H -0.87 -3.21 3.29", "H -0.28 -2.03 4.46", "H -2.02 -2.32 4.30"], "nearest_atoms_of_the_slab": ["O 0.00 0.00 0.00", "Ga -2.73 -0.48 -1.77", "Zn -1.88 -3.88 -1.27", "In 1.85 -0.90 -0.82", "O -3.78 -6.72 -0.22", "O -1.49 -1.94 -1.50", "O -7.06 -0.37 -0.71", "Zn 0.48 -6.53 -1.30", "O -0.74 -7.76 -0.70", "Zn 1.42 -4.22 -2.18", "O 2.17 -5.83 -1.42", "O -3.75 -3.90 -1.87", "Ga -2.27 3.05 -1.17", "O -2.01 1.30 -1.78", "O -4.45 -0.93 -2.25", "O -0.55 -5.04 -2.24", "O 1.20 -2.37 -2.14", "Ga -0.21 1.25 -1.31", "Ga -6.28 -0.57 -2.30", "Ga -4.21 -5.65 -1.66", "In -4.52 -2.64 -3.47"]}}, "orbital_levels_from_the_vacuum_eV": {"about": "A thin slab's edges differ from a thick crystal's, and may be those of either face. An empty level within 1.2 eV of the vacuum is left out.", "r²SCAN+rVV10": {"clean_slab_over_the_whole_zone": {"highest_filled": -7.22, "lowest_empty": -5.28}, "free_adsorbate": {"highest_filled": -4.71}, "with_the_adsorbate_on_the_mesh": {"highest_filled": -4.99, "lowest_empty": -3.71, "shares_of_those_on_the_adsorbate": [0.93, 0.03]}}, "HSE06": {"clean_slab_over_the_whole_zone": {"highest_filled": -8.01, "lowest_empty": -4.99}, "free_adsorbate": {"highest_filled": -5.35}, "with_the_adsorbate_on_the_mesh": {"highest_filled": -5.58, "lowest_empty": -3.42, "shares_of_those_on_the_adsorbate": [0.93, 0.02]}}}, "notes_on_the_results": {"doubts": ["It counts as whole, but has 1 Zr–N bond stretched by over 18%, and so has gone part of the way to a reaction."]}, "runs_below": "They are those on the slab with its adsorbate, and any that ran out of memory. The references' had like inputs, and are left out with their warnings. The first steps were stopped after six on purpose, which the DFT code can call a failure.", "run_times": ["run in the DFT code that needed more memory, 4 runs: 66 to 608 s each on 8 vCPUs (AMD EPYC).", "relaxations with a learned potential, and not DFT (130 atoms): 59 s on one shared H100.", "search for poses with the learned potential PET-MAD-S 1.6.0 and D3 (130 atoms): 2,316 s on 16 vCPUs (AMD EPYC).", "r²SCAN+rVV10 first steps from several poses in the DFT code, 3 runs (130 atoms): 384 to 587 s each on 8 vCPUs (AMD EPYC, Intel Xeon).", "r²SCAN+rVV10 relaxation, 2 runs (130 atoms): 184 to 436 s each on 8 vCPUs (AMD EPYC, Intel Xeon).", "r²SCAN+rVV10 single point, 2 runs (130 atoms): 102 to 410 s each on 16 vCPUs (AMD EPYC, Intel Xeon).", "rev-vdW-DF2 and RPBE single points (130 atoms): 86 s on 8 vCPUs (AMD EPYC).", "HSE06 single point (130 atoms): 441 s on 8 vCPUs (AMD EPYC).", "ωB97M-V single point (130 atoms): 1,425 s on 16 vCPUs (Intel Xeon)."]}